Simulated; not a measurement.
{"material": "amorphous SiO₂/largely crystalline HfO₂ with an oxide layer of 75% Ti and 25% Pm", "family": "dipole layers between amorphous silica and largely crystalline hafnia", "design": {"dopant": "Ti", "codopant": "Pm", "share": 25}, "added_cations_1e14_per_cm2": {"Pm": 1.81, "Ti": 5.44}, "method": "Learned potentials made this structure. NEP89 quenched the two films, and PET-MAD relaxed them, and then, with every mass set to 25 u, melted the middle of the stack at 5000 K, held it at 3200 K for 4.5 ps, cooled it to 1400 K in 9 ps and then to 100 K, and relaxed it. r²SCAN in our DFT code at 500 eV (PAW, Γ point, dipole correction) then relaxed it for up to 12 steps, towards 0.12 eV/Å. Atoms tagged 0 stayed where the potentials put them, and those tagged 2 moved as one body. The undoped stacks' and crystalline oxides' values were calculated beforehand in our DFT code, with the same PAW files. A threshold shift is the vacuum step of a blank, which is the same stack with a layer of HfO₂, less this stack's. The learned potential is poor for open 4f shells, so it melted La in place of Pm, and only the DFT relaxation tells the two apart. There Pm is trivalent, with its 4f electrons held in the core, so their levels are left out of the gap.", "check_against_measurements": "This method missed its check: for six elements, differences between mean shifts were 0.32 V off, where 0.25 was allowed and predicting no change gives 0.44. That supports a large change's direction, and not its size. The other quantities are unchecked. No measured shift was compared for Pm. Measured with Ti alone, in other stacks: about +0.25 V for 1 nm of its oxide (Maeng et al., Applied Physics Letters 96, 082905, 2010).", "limits": "There is no silicon channel, gate metal or fixed charge, and the layer was put at the interface by hand. The potentials have no explicit long-range electrostatics. PET-MAD's energies favour large dipoles more than r²SCAN's do, so it probably exaggerates differences between layers. The slab's free faces can set its gap. The melt's height is fixed by an assumed volume for each oxide, which the added thickness mostly repeats.", "note": "This is one small glass. Its step scatters from glass to glass by 0.6 to 1.2 V, depending on the layer, so only the mean of many is a prediction. A state's shares are as our DFT code divides it among the atoms, and another division would give other shares.", "caution": "Some of these results are doubtful; see the notes after them.", "zero_of_the_shifts": "The blank only adds HfO₂ to HfO₂, which should shift nothing, yet its vacuum step lies 0.26 ± 0.05 V from that of the stack with no layer, for an unknown cause. So the zero of these shifts is unsure by about that much, and those from the blank were mostly more negative than the measured ones. This layer's mean shift is negative from the blank and positive from the stack with no layer, so the calculation doesn't show which way it moves a threshold.", "threshold_shift_of_all_cells_V": {"mean": -0.133, "standard_error": 0.073, "cells": 127, "mean_from_the_stack_with_no_layer": 0.135}, "r2SCAN": {"vacuum_step_hafnia_less_silica_eV": -1.26, "slab_gap_eV": 3.491, "highest_filled_state_shares": {"Si": 0.0, "O": 0.95, "Hf": 0.05, "Ti": 0.0, "Pm": 0.0}, "lowest_empty_state_shares": {"Si": 0.01, "O": 0.19, "Hf": 0.03, "Ti": 0.77, "Pm": 0.01}, "threshold_shift_V": -0.762, "largest_force_left_eV_per_angstrom": 0.082, "dopants": {"Pm": {"effective_coordination_number": 4.49, "oxygen_bond_angstrom": 2.3, "share_of_its_oxygens_on_Si": 0.4, "share_of_its_oxygens_on_Hf": 0.5}, "Ti": {"effective_coordination_number": 4.56, "oxygen_bond_angstrom": 1.889, "share_of_its_oxygens_on_Si": 0.3, "share_of_its_oxygens_on_Hf": 0.63}}, "Si_O_Si_bridges": 43, "oxygens_on_one_Si": 10, "O_O_bonds": 0}, "structure_from_the_learned_potentials": {"cell_angstrom": [10.5, 10.5, 29.0], "elements": "Si O Si O Si O Si Si O O O Si O Si O O O Si O O O O Si O Si O O O O Si O O O O O O Si Si Si Si Si O O O O O Si O O O O O O O O O Si O O O Si Si O O O Si O Si O O Si Si O O Hf Hf O O Hf O Hf O O O O Hf Hf O Hf O Hf O O Hf O O O O O Hf O Hf O O O O Hf O O O O Hf O O Hf O O Hf Hf O O Hf O Hf Hf O Hf O O O Hf O O O Hf O O O O O O Hf Hf O O O O O O Ti O Ti O Pm Ti O O O O Ti O O Ti Pm O Ti O", "tags": "01010000111111011111110110011001001011101000011110000010000101001101001012122112212112211222111221112121111122121111221112221212122122122212122211111111111111111111111", "positions_angstrom": [[3.743, 9.258, 7.269], [7.276, 5.133, 10.605], [0.996, 9.025, 6.428], [2.551, 0.505, 12.661], [5.669, 6.847, 7.435], [3.729, 0.395, 7.483], [1.188, 6.043, 6.108], [9.689, 3.949, 5.877], [9.819, 1.235, 13.272], [2.378, 9.52, 15.692], [8.657, 3.12, 11.979], [8.71, 1.553, 9.231], [4.099, 4.09, 10.694], [3.479, 4.401, 12.151], [6.398, 7.084, 8.86], [6.677, 9.616, 12.528], [6.106, 5.048, 15.341], [7.618, 8.275, 12.458], [0.384, 4.952, 10.004], [9.008, 0.865, 10.66], [6.885, 7.236, 13.508], [3.056, 2.993, 12.878], [3.985, 4.706, 6.23], [5.173, 1.28, 13.306], [3.553, 1.562, 13.495], [5.349, 4.508, 5.304], [6.988, 3.467, 7.138], [8.56, 3.146, 9.521], [0.806, 1.916, 11.204], [10.188, 5.199, 8.543], [9.614, 4.097, 7.504], [7.294, 0.285, 14.806], [8.946, 6.193, 8.827], [3.477, 3.138, 6.468], [2.28, 5.428, 11.845], [4.702, 2.614, 8.55], [4.522, 5.099, 14.824], [9.727, 1.816, 11.811], [4.676, 2.684, 10.15], [4.295, 1.884, 7.165], [7.612, 3.56, 10.772], [2.595, 9.152, 6.12], [4.532, 5.652, 7.48], [8.241, 4.316, 5.172], [0.747, 9.041, 8.039], [3.541, 1.553, 10.555], [0.993, 6.049, 11.066], [1.347, 7.451, 10.259], [10.426, 6.265, 12.274], [8.18, 1.117, 6.133], [0.695, 7.567, 5.761], [9.844, 1.242, 8.143], [0.072, 10.287, 5.94], [0.232, 5.026, 5.291], [1.725, 10.076, 10.307], [2.716, 5.594, 5.705], [6.854, 4.629, 5.986], [5.634, 1.477, 6.353], [7.288, 1.22, 8.544], [6.213, 2.68, 10.761], [9.772, 1.103, 6.491], [6.045, 10.425, 13.809], [5.046, 8.304, 6.933], [3.22, 8.6, 8.662], [7.783, 7.657, 10.956], [7.63, 6.516, 9.79], [6.85, 6.189, 6.496], [1.73, 8.756, 9.34], [0.929, 5.877, 7.719], [10.278, 2.436, 5.693], [2.123, 0.927, 11.108], [7.044, 1.832, 7.048], [6.959, 8.141, 19.892], [3.065, 3.066, 21.816], [5.39, 1.451, 18.472], [1.817, 6.558, 23.402], [5.92, 4.813, 23.826], [1.623, 6.96, 17.768], [2.623, 10.251, 19.651], [0.67, 4.809, 23.828], [1.817, 3.061, 23.402], [4.161, 8.61, 17.009], [8.315, 3.06, 21.816], [6.935, 8.138, 16.342], [0.977, 4.634, 16.203], [9.728, 8.309, 22.298], [7.067, 3.061, 23.402], [4.315, 6.271, 18.215], [2.843, 3.135, 19.737], [0.672, 8.309, 23.822], [4.479, 8.313, 22.298], [5.594, 10.062, 22.012], [4.218, 4.864, 20.235], [2.612, 7.568, 16.074], [1.561, 1.458, 19.843], [0.672, 1.311, 23.825], [8.314, 6.564, 21.815], [9.379, 1.256, 19.891], [6.76, 6.199, 18.139], [5.645, 7.986, 18.264], [3.113, 4.814, 23.774], [8.138, 6.439, 19.713], [0.343, 6.557, 22.012], [3.599, 0.399, 17.97], [4.252, 8.329, 19.954], [1.688, 8.363, 19.908], [7.812, 10.034, 19.75], [9.495, 8.206, 20.24], [0.345, 3.061, 22.012], [3.063, 10.06, 21.814], [9.57, 9.103, 15.716], [9.73, 4.809, 22.299], [1.709, 4.96, 19.622], [6.874, 1.395, 19.918], [0.12, 1.48, 18.13], [9.12, 8.512, 13.082], [8.364, 1.314, 23.774], [1.816, 10.059, 23.399], [0.114, 8.316, 18.58], [0.69, 1.782, 16.097], [4.127, 1.337, 20.196], [9.73, 1.312, 22.298], [5.921, 1.311, 23.827], [7.065, 6.562, 23.401], [8.142, 3.056, 19.656], [3.114, 8.311, 23.772], [2.936, 6.686, 19.662], [3.113, 1.313, 23.767], [6.862, 4.718, 20.086], [8.361, 4.812, 23.77], [4.479, 4.812, 22.299], [9.454, 4.786, 20.148], [8.364, 8.312, 23.774], [8.313, 10.063, 21.817], [0.307, 4.911, 18.154], [5.593, 3.062, 22.014], [3.064, 6.562, 21.815], [5.922, 8.314, 23.825], [3.044, 1.422, 15.024], [0.341, 10.06, 22.012], [9.572, 6.52, 18.19], [4.481, 1.311, 22.296], [7.067, 10.061, 23.403], [5.593, 6.563, 22.011], [3.974, 6.572, 15.13], [8.857, 9.362, 18.166], [4.305, 3.268, 18.366], [0.975, 10.114, 18.171], [8.862, 6.214, 15.02], [10.048, 7.093, 13.862], [4.92, 9.663, 14.67], [5.535, 4.771, 18.764], [5.45, 1.331, 16.425], [7.316, 2.484, 15.791], [3.997, 10.357, 16.149], [9.53, 3.318, 18.095], [1.093, 7.529, 14.621], [6.283, 10.013, 18.303], [1.669, 3.02, 17.986], [7.13, 6.67, 15.208], [4.563, 4.986, 13.19], [6.748, 3.195, 18.044], [8.147, 9.772, 16.419], [0.611, 10.462, 14.559], [8.684, 1.047, 16.946], [1.99, 3.158, 16.141], [3.611, 3.981, 15.541]]}, "structure_after_r2SCAN": {"cell_angstrom": [10.5, 10.5, 29.0], "elements": "Si O Si O Si O Si Si O O O Si O Si O O O Si O O O O Si O Si O O O O Si O O O O O O Si Si Si Si Si O O O O O Si O O O O O O O O O Si O O O Si Si O O O Si O Si O O Si Si O O Hf Hf O O Hf O Hf O O O O Hf Hf O Hf O Hf O O Hf O O O O O Hf O Hf O O O O Hf O O O O Hf O O Hf O O Hf Hf O O Hf O Hf Hf O Hf O O O Hf O O O Hf O O O O O O Hf Hf O O O O O O Ti O Ti O Pm Ti O O O O Ti O O Ti Pm O Ti O", "tags": "01010000111111011111110110011001001011101000011110000010000101001101001012122112212112211222111221112121111122121111221112221212122122122212122211111111111111111111111", "positions_angstrom": [[3.743, 9.258, 7.269], [7.287, 5.176, 10.618], [0.996, 9.025, 6.428], [2.48, 0.578, 12.612], [5.669, 6.847, 7.435], [3.729, 0.395, 7.483], [1.188, 6.043, 6.108], [9.689, 3.949, 5.877], [9.914, 1.318, 13.213], [2.454, 9.6, 15.48], [8.645, 3.156, 11.955], [8.705, 1.568, 9.227], [4.043, 4.133, 10.603], [3.47, 4.468, 12.069], [6.398, 7.084, 8.86], [6.7, 9.725, 12.386], [6.169, 5.077, 15.198], [7.638, 8.383, 12.36], [0.394, 4.959, 9.998], [8.994, 0.894, 10.66], [6.906, 7.346, 13.411], [3.002, 3.077, 12.796], [3.985, 4.706, 6.23], [5.126, 1.364, 13.127], [3.522, 1.645, 13.381], [5.349, 4.508, 5.304], [6.988, 3.467, 7.138], [8.54, 3.162, 9.506], [0.789, 1.984, 11.084], [10.188, 5.199, 8.543], [9.614, 4.097, 7.504], [7.312, 0.498, 14.605], [8.946, 6.193, 8.827], [3.477, 3.138, 6.468], [2.281, 5.52, 11.828], [4.702, 2.614, 8.55], [4.59, 5.173, 14.684], [9.74, 1.877, 11.766], [4.658, 2.716, 10.14], [4.295, 1.884, 7.165], [7.598, 3.597, 10.757], [2.595, 9.152, 6.12], [4.532, 5.652, 7.48], [8.241, 4.316, 5.172], [0.747, 9.041, 8.039], [3.526, 1.581, 10.534], [0.98, 6.084, 11.04], [1.326, 7.484, 10.242], [10.388, 6.31, 12.218], [8.18, 1.117, 6.133], [0.695, 7.567, 5.761], [9.844, 1.242, 8.143], [0.072, 10.287, 5.94], [0.232, 5.026, 5.291], [1.714, 10.11, 10.268], [2.716, 5.594, 5.705], [6.854, 4.629, 5.986], [5.634, 1.477, 6.353], [7.288, 1.22, 8.544], [6.188, 2.742, 10.755], [9.772, 1.103, 6.491], [6.063, 10.562, 13.647], [5.046, 8.304, 6.933], [3.22, 8.6, 8.662], [7.811, 7.728, 10.88], [7.639, 6.541, 9.78], [6.85, 6.189, 6.496], [1.73, 8.775, 9.332], [0.929, 5.877, 7.719], [10.278, 2.436, 5.693], [2.088, 0.979, 11.045], [7.044, 1.832, 7.048], [6.997, 8.275, 19.693], [3.086, 3.205, 21.607], [5.417, 1.585, 18.298], [1.837, 6.697, 23.193], [5.94, 4.952, 23.617], [1.675, 7.094, 17.562], [2.642, 10.376, 19.462], [0.69, 4.948, 23.62], [1.837, 3.2, 23.193], [4.196, 8.727, 16.843], [8.335, 3.199, 21.607], [6.99, 8.301, 16.179], [0.958, 4.727, 15.992], [9.749, 8.447, 22.089], [7.087, 3.2, 23.194], [4.358, 6.401, 18.018], [2.87, 3.27, 19.533], [0.692, 8.448, 23.613], [4.499, 8.452, 22.089], [5.614, 10.201, 21.804], [4.242, 5.006, 20.028], [2.683, 7.673, 15.879], [1.586, 1.597, 19.649], [0.692, 1.45, 23.616], [8.334, 6.703, 21.606], [9.405, 1.388, 19.7], [6.807, 6.336, 17.92], [5.691, 8.124, 18.085], [3.133, 4.953, 23.565], [8.177, 6.582, 19.501], [0.363, 6.696, 21.804], [3.63, 0.522, 17.796], [4.277, 8.466, 19.754], [1.709, 8.485, 19.713], [7.846, 10.179, 19.547], [9.525, 8.347, 20.024], [0.365, 3.2, 21.803], [3.083, 10.199, 21.605], [9.622, 9.306, 15.527], [9.75, 4.948, 22.09], [1.745, 5.093, 19.4], [6.904, 1.541, 19.73], [0.157, 1.612, 17.96], [9.143, 8.623, 12.963], [8.384, 1.453, 23.565], [1.836, 10.198, 23.19], [0.151, 8.452, 18.37], [0.696, 1.88, 15.931], [4.15, 1.473, 19.997], [9.75, 1.45, 22.089], [5.941, 1.45, 23.618], [7.085, 6.701, 23.192], [8.169, 3.194, 19.455], [3.134, 8.45, 23.564], [2.962, 6.821, 19.455], [3.134, 1.452, 23.558], [6.892, 4.861, 19.881], [8.381, 4.951, 23.562], [4.499, 4.951, 22.09], [9.483, 4.932, 19.94], [8.385, 8.45, 23.565], [8.334, 10.201, 21.608], [0.333, 5.043, 17.949], [5.613, 3.2, 21.805], [3.084, 6.7, 21.606], [5.942, 8.453, 23.616], [3.063, 1.52, 14.921], [0.361, 10.199, 21.803], [9.615, 6.657, 17.985], [4.502, 1.45, 22.088], [7.088, 10.2, 23.194], [5.613, 6.702, 21.802], [4.081, 6.667, 14.966], [8.901, 9.519, 17.963], [4.343, 3.403, 18.181], [1.017, 10.248, 17.979], [8.868, 6.35, 14.946], [10.048, 7.21, 13.772], [4.988, 9.765, 14.534], [5.56, 4.907, 18.569], [5.456, 1.446, 16.257], [7.27, 2.611, 15.659], [4.044, 10.467, 15.998], [9.577, 3.445, 17.919], [1.113, 7.63, 14.488], [6.312, 10.154, 18.122], [1.705, 3.144, 17.78], [7.139, 6.786, 15.112], [4.621, 5.011, 13.057], [6.784, 3.331, 17.847], [8.182, 9.952, 16.228], [0.694, 10.594, 14.489], [8.664, 1.215, 16.784], [1.991, 3.268, 15.942], [3.635, 4.094, 15.404]]}, "notes_on_the_results": {"known_limit": "Where our DFT code holds a lanthanide's 4f shell in the core, it uses pslibrary's PAW files with an added f projector. That projector was set by agreement with VASP, so a repeat in VASP isn't wholly independent. "}, "run_times": ["melt and quench of 2 cells with the learned potential PET-MAD, 64 runs (167 atoms): 2,032 to 8,424 s each on 4 vCPUs (AMD EPYC, Intel Xeon).", "r²SCAN relaxation in our DFT code, 128 runs (167 atoms): 123 to 1,285 s each on 16 vCPUs (AMD EPYC, Intel Xeon).", "HSE06 single point in our DFT code, 4 runs (167 atoms): 502 to 1,219 s each on 16 vCPUs (AMD EPYC, Intel Xeon)."]}